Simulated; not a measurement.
{"formula": "Zr3Fe2Co", "space_group": "Cmmm", "property": "plasma frequency and Fermi velocity", "method": {"name": "r²SCAN", "program": "The DFT code and BoltzTraP2 26.3.1", "known_error": "In our tests on 28 metals, its plasma frequencies missed the measured ones by 13% in the median and were mostly too high, most of all in the magnets Fe and FeSn, at 1.7 and 2.6 times the measured."}, "notes": ["BoltzTraP2 interpolated the bands from 342 irreducible k-points. The sums over the Fermi surface are at 300 K, without spin–orbit coupling. The plasma frequency is Drude's, unscreened. All electrons are taken to have one mean free path λ, which isn't calculated. Correlations that make electrons heavier are left out.", "These are the figures of the magnetic order that is given, and can change much with that order.", "The remaining notes are on the crystal's structure and ground state.", "r²SCAN puts the magnetic metals Cr, Fe and Co too low in energy beside many of their compounds, so one that has been made can seem unstable, most of all where that element is among its competing phases.", "r²SCAN can give a metal moments that are too large, or that the real one lacks, and can choose the wrong order."], "values": {"plasma_frequency_eV": 4.93, "rms_fermi_velocity_1e5_m_per_s": 4.9, "resistivity_times_mean_free_path_1e-16_ohm_m2": 10.8, "lowest_plasma_frequency_eV": 4.59, "highest_plasma_frequency_eV": 5.19, "resistivity_times_mean_free_path_along_best_axis_1e-16_ohm_m2": 9.54, "resistivity_times_mean_free_path_along_worst_axis_1e-16_ohm_m2": 12.6, "spin_polarisation_of_current_percent": 34}, "structure": {"cell": {"a": 4.528, "b": 13.582, "c": 3.197}, "sites": [["Zr", "2a", 0, 0, 0], ["Zr", "4i", 0, 0.3321, 0], ["Fe", "4j", 0, 0.1657, 0.5], ["Co", "2c", 0.5, 0, 0.5]], "relaxed_in": "r²SCAN", "starting_structure": "a calculated one from the Alexandria database"}, "ground_state": {"method": "r²SCAN", "program": "dft", "energy_above_hull_meV_per_atom": 78, "magnetic_order": "ferromagnetic"}, "notes_on_the_results": {"notes": ["The plasma frequency is 5.19 eV along c, 4.99 along a and 4.59 along b, with a root mean square of 4.93.", "The resistivity times λ is 9.54 × 10⁻¹⁶ Ω m² along c, 10.8 along a and 12.6 along b, with a harmonic mean of 10.8.", "The mean plasma frequency is 4.04 eV for the majority spin and 2.83 eV for the minority spin, which add in squares. In these sums the two spins have 0.31 and 0.32 states per eV and atom, with root-mean-square velocities of 5.71 and 3.95 × 10⁵ m/s. With one relaxation time, the current's spin polarisation is 34%, in favour of the majority spin."]}, "run_times": {"this_property": ["r²SCAN single point with band energies, 3 runs (6 atoms, 960 k-points, spin-polarised): from 21 s (bands at 320 k-points) to 23 s (bands at 342 k-points) on 16 vCPUs (Intel Xeon), summing to 66 s.", "BoltzTraP2, band interpolation and Boltzmann transport, 2 runs (6 atoms, 14 bands): 10 s (140 irreducible k-points) and 14 s (342 irreducible k-points) on 4 vCPUs (Intel Xeon).", "Together these used 19 vCPU-minutes."]}}